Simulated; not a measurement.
{"formula": "Sr3ZnSb2O9", "space_group": "P-3m1", "property": "large polarons", "method": {"name": "r²SCAN, by Fröhlich's model and Feynman's solution of it, from the band masses, the Born charges and the vibrations at Γ", "program": "dft", "known_error": "In our tests on six simple semiconductors and halides, the electrons' coupling lay within 20% of the value that follows from measurements in five (listed by Devreese, arXiv:cond-mat/0004497) and was half of it in CuCl (whose measured phonon we took from memory), and holes, edges of d or f bands and compounds of Pb, Bi or Po weren't tested."}, "notes": ["Spin–orbit coupling is left out. Where an edge is made of the levels of Sb, other than s levels, it can change that carrier's mass severalfold, and the other values change with the mass.", "Masses are in electron masses, at the polar phonons' energy from each band edge, and α is the Fröhlich coupling. The model leaves out short-range forces, which can trap a carrier whatever its α.", "The remaining notes are on the crystal's structure and ground state.", "The gap of an oxide of Zn, Cd, In or tetravalent Sn in r²SCAN is often half the real one."], "caution": "Some of these results are doubtful; see the notes after them.", "structure": {"cell": {"a": 5.648, "c": 6.961}, "sites": [["Sr", "1a", 0, 0, 0], ["Sr", "2d", "1/3", "2/3", 0.3504], ["Zn", "1b", 0, 0, 0.5], ["Sb", "2d", "1/3", "2/3", 0.8281], ["O", "3e", 0.5, 0, 0], ["O", "6i", 0.1691, 0.8309, 0.6753]], "relaxed_in": "r²SCAN", "starting_structure": "a calculated one, made by putting other elements into a structure from the Materials Project or the Crystallography Open Database and relaxing it with the learned potential PET-OMat"}, "values": {"electron_frohlich_coupling": null, "electron_polaron_binding_meV": null, "electron_polaron_mass_m_e": null, "hole_frohlich_coupling": null, "hole_polaron_binding_meV": null, "hole_polaron_mass_m_e": null, "mean_longitudinal_polar_phonon_meV": null}, "ground_state": {"method": "r²SCAN", "program": "dft", "energy_above_hull_meV_per_atom": 21, "magnetic_order": "none"}, "notes_on_the_results": {"notes": ["A vibration at Γ is imaginary, at 102i cm⁻¹, so the crystal would distort. That vibration's kinetic energy is 100% O.", "ε∞ is 4.01. What follows is for the undistorted crystal, and leaves out any vibration that stays imaginary with the long wave's own field. By the others, 1/ε∞ − 1/ε₀, as a mean over directions, is 0.214. The longitudinal polar modes that screen most lie between 19 and 96 meV. One mean stands for them only roughly. Of all this, only ε∞ counts as a value.", "Electrons, at Γ: the conductivity mass is 0.24, and α uses ⟨√m⟩² = 0.24. Summed over the polar modes, α is 1.76, and with a mean phonon of 52 meV the length √(ħ/2mω) is 17.4 Å. The polaron is bound by 93.7 meV, and its mass is 0.33. None of these numbers for the electrons counts as a value, since the crystal would distort.", "Holes, at A: the conductivity mass is 1.8, and α uses ⟨√m⟩² = 1.9, over 3 bands. Summed over the polar modes, α is 4.90, and with a mean phonon of 52 meV the length √(ħ/2mω) is 6.2 Å. The polaron is bound by 274 meV, and its mass is 8.0. The bands' mixing, which is left out, would make the polaron heavier. By direction and band, the masses run from about 0.45 to 9.1 or more, so one mass stands for them only roughly. None of these numbers for the holes counts as a value, since the crystal would distort."]}, "run_times": {"this_property": ["r²SCAN DFPT Γ-point phonons, permittivity and Born charges with their ground state (15 atoms, 100 k-points, further k-points of its own for the field's response): 69 s on 16 vCPUs (Intel Xeon).", "r²SCAN single point with band energies, 2 runs (15 atoms, 4×4×4 k-mesh, bands at 56 k-points): 26 s each on 4 vCPUs (Intel Xeon).", "Together these used 22 vCPU-minutes."]}}